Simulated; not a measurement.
{"formula": "C30H24CoN4O14", "space_group": "P-1", "property": "Bader charges", "method": {"name": "r²SCAN+rVV10, with Bader's analysis of the density", "program": "our DFT code", "known_error": "In our tests on over 100 crystals, our DFT code's and VASP's mean charges of an element differed by 0.01 e in the median, and by about 0.3 e at most, in perchlorates, where our DFT code's match a calculation with all the electrons."}, "notes": ["Sites are numbered by element in the order of the structure's list, and are given only where an element's atoms differ by 0.05 e or more.", "A Bader charge is not an oxidation state: in a salt it's usually smaller, and in an alloy it also counts how the atoms share the space.", "Our own script averages the atoms' charges, and gives any maximum of the density on a bond between two like atoms of a non-metal or metalloid to those atoms.", "The remaining notes are on the crystal's structure and ground state.", "Without a U, the gap in r²SCAN+rVV10 of a compound with moments on an open d shell can be several times too narrow.", "r²SCAN+rVV10 can choose the wrong magnetic order, or give one to a crystal that really has none."], "caution": "The crystal's structure or ground state is in some doubt; see the notes after the results.", "values": {"mean_charges_e": {"N": -0.72, "H": 0.26, "Co": 1.45, "C": 0.34, "O": -1.08}, "charges_of_unlike_sites_e": {"H1": 0.07, "H2": 0.14, "H3": 0.66, "H4": 0.13, "H5": 0.63, "H6": 0.64, "H7": 0.19, "H8": 0.07, "H9": 0.19, "H10": 0.12, "H11": 0.17, "H12": 0.1, "C1": -0.02, "C2": -0.02, "C3": 1.76, "C4": -0.03, "C5": 1.71, "C6": 0.43, "C7": -0.01, "C8": 0.44, "C9": 0.42, "C10": 0.01, "C11": 0.0, "C12": 0.44, "C13": 0.01, "C14": 0.0, "C15": 0.01, "O1": -1.25, "O2": -1.23, "O3": -0.64, "O4": -1.27, "O5": -1.26, "O6": -0.68, "O7": -1.23}, "mean_basin_volumes_Å3": {"N": 9.3, "H": 4.5, "Co": 9.0, "C": 9.4, "O": 16.3}}, "structure": {"cell": {"a": 7.36, "b": 9.43, "c": 10.712, "alpha": 112.15, "beta": 92.29, "gamma": 99.98}, "sites": [["N", "2i", 0.2284, 0.9768, 0.2155], ["N", "2i", 0.3347, 0.5254, 0.1337], ["H", "2i", 0.0514, 0.2701, 0.5439], ["H", "2i", 0.063, 0.8458, 0.2989], ["H", "2i", 0.1547, 0.4527, 0.8982], ["H", "2i", 0.215, 0.0064, 0.5355], ["H", "2i", 0.2283, 0.0655, 0.8624], ["H", "2i", 0.2399, 0.2316, 0.981], ["H", "2i", 0.2365, 0.365, 0.2149], ["H", "2i", 0.3847, 0.5379, 0.4473], ["H", "2i", 0.4085, 0.109, 0.1391], ["H", "2i", 0.4117, 0.1142, 0.7115], ["H", "2i", 0.4286, 0.6958, 0.0615], ["H", "2i", 0.4245, 0.7187, 0.6364], ["Co", "1a", 0, 0, 0], ["C", "2i", 0.0273, 0.3709, 0.525], ["C", "2i", 0.0447, 0.6498, 0.6041], ["C", "2i", 0.0743, 0.8087, 0.7181], ["C", "2i", 0.0735, 0.5193, 0.6287], ["C", "2i", 0.1656, 0.5402, 0.7631], ["C", "2i", 0.1756, 0.9458, 0.3239], ["C", "2i", 0.2624, 0.0371, 0.4525], ["C", "2i", 0.3197, 0.4806, 0.2393], ["C", "2i", 0.3729, 0.0952, 0.2314], ["C", "2i", 0.4021, 0.58, 0.3666], ["C", "2i", 0.4065, 0.1655, 0.4739], ["C", "2i", 0.4288, 0.6697, 0.1516], ["C", "2i", 0.4608, 0.1899, 0.3585], ["C", "2i", 0.4851, 0.2288, 0.722], ["C", "2i", 0.4957, 0.2709, 0.6097], ["O", "2i", 0.0045, 0.1889, 0.1785], ["O", "2i", 0.0823, 0.4379, 0.8101], ["O", "2i", 0.1385, 0.8908, 0.0953], ["O", "2i", 0.1657, 0.9239, 0.7014], ["O", "2i", 0.2459, 0.1218, 0.9621], ["O", "2i", 0.2586, 0.4254, 0.0131], ["O", "2i", 0.306, 0.6383, 0.8185]], "relaxed_in": "r²SCAN+rVV10", "starting_structure": "a measured one from the Crystallography Open Database"}, "ground_state": {"method": "r²SCAN+rVV10", "program": "our DFT code", "energy_above_hull_meV_per_atom": 290, "magnetic_order": "ferromagnetic", "kind_of_order_is_decided_in_this_method": false}, "notes_on_the_results": {"notes": ["The remaining notes are on the crystal's structure and ground state.", "The magnetic order is undecided, since the lowest states are too close to rank with confidence. The spins lie 7.4 Å or more apart and hardly couple, so they would be paramagnetic at all but the lowest temperatures."]}, "run_times": {"this_property": ["Our DFT code, r²SCAN+rVV10 single point with Bader charges (73 atoms, 80 k-points, spin-polarised): 5.1 min on 16 vCPUs (AMD EPYC)."]}}